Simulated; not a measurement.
{"material": "monolayer TiS₃ on W(100)", "family": "contacts to monolayer semiconductors", "design": {"channel": "TiS3", "contact": "W", "face": "(100)"}, "system": "monolayer TiS₃ on W(100)", "channel": "TiS₃", "contact": "W", "contact_structure": "bcc", "contact_face": "(100)", "method": "One unstrained sheet on a slab of the contact, relaxed in r²SCAN+rVV10 by our DFT code, with 0.1 eV of Gaussian smearing, from a structure that the learned potential PET-MAD had chosen and relaxed. The free sheet's HSE06 band edges, with spin–orbit shifts from r²SCAN in VASP, are placed by the electrostatic potential at the sheet's innermost atoms. The values are the cells' weighted mean.", "check_against_measurements": {"summary": "Against published spectra of 18 monolayers on clean conductors (such as those of Bruix et al.), hole barriers were 0.20 eV off (root mean square, and 0.64 at worst), and the change from one channel to another 0.13 eV off, while three monolayer transistors' electron barriers (Xing et al. and Liu et al.) were 0.16 to 0.63 eV under the calculated ones. The change from one contact to another is much less sure: in those spectra it was 0.23 eV off, no better than predicting no change (0.20), and in devices, mostly of thicker flakes that were calculated as one sheet, it was 0.34 eV off against 0.42, a gain that rests on one laboratory's series, with only 5 of 14 large calculated changes measured at half their size or more. One more measured contact gave no result, as its relaxation didn't settle. A later comparison, with one spectrum each of MoSSe, WSSe, PtTe₂, phosphorene, arsenene and PbI₂ (such as that of Sakano et al.), was worse: their hole barriers were 0.38 eV off (0.73 for phosphorene), and a change of channel 0.41 eV, against 0.73 for predicting none. Beyond those, only the dichalcogenides of Mo and W, PtSe₂, InSe and GaSe were compared. The other properties, the metallic compounds and most of the other contacts weren't.", "properties": {"electron barrier": {"bar": "missed, with an error of 0.23 eV in a change of contact in spectra, against 0.20 for predicting no change, though it met the bar in devices and, over all the spectra, for a change of channel", "least_change_taken_as_resolved": "0.45 eV"}, "hole barrier": {"bar": "missed, with an error of 0.23 eV in a change of contact in spectra, against 0.20 for predicting no change, though it met the bar in devices and, over all the spectra, for a change of channel", "least_change_taken_as_resolved": "0.45 eV"}}, "failed": {"a barrier's change between two contacts, against spectra": "an error in a change of 0.23 eV, against a bar of 0.40 and 0.20 for predicting no change, though it beat that against devices"}}, "limits": "This is an ideal, clean and static contact to an undoped sheet, unlike a metal that is evaporated straight onto one. The free sheet's edges are moved rigidly, which leaves out the contact's screening of the gap and the mixing of their states. Barriers read from transistors can be far lower. Only pure Fe, Co and Ni have spin, and no charge density wave is looked for, though a contact's free top layer can relax into one. The sheet can shift one thin slab's work function by up to about 0.3 eV.", "caution": "Some of these results are doubtful; see the notes after them.", "definitions": "The electron barrier is the sheet's conduction edge less the Fermi level, and the hole barrier the Fermi level less its valence edge. The spacing is between the two facing planes of atoms. The work of separation parts the two without letting either relax.", "free_sheet": {"structure": "ZrSe₃ type", "lattice_A": [3.401, 5.006], "ionisation_energy_eV": 5.817, "electron_affinity_eV": 4.702}, "values": {"electron_barrier_eV": 0.061, "hole_barrier_eV": 1.054, "work_function_of_slab_underside_eV": 4.188, "vacuum_level_change_on_adding_sheet_eV": 0.7, "rigid_work_of_separation_J_per_m2": 5.632, "spacing_between_outer_planes_A": 1.803}, "cells": [{"contact_thickness": "6 planes", "contact_strains": [0.0207, 0.0015], "area_A2": 102.15, "weight": 0.5, "values": {"electron_barrier_eV": 0.072, "hole_barrier_eV": 1.044, "work_function_of_slab_underside_eV": 4.196, "vacuum_level_change_on_adding_sheet_eV": 0.696, "rigid_work_of_separation_J_per_m2": 5.637, "spacing_between_outer_planes_A": 1.803}, "largest_force_eV_per_A": 0.027, "structure_from_learned_potential": {"cell_A": [[0.0, 10.012, 0.0], [-10.203, 0.0, 0.0], [0.0, 0.0, 29.422]], "symbols": ["Ti", "Ti", "S", "S", "S", "S", "S", "S", "Ti", "Ti", "S", "S", "S", "S", "S", "S", "Ti", "Ti", "S", "S", "S", "S", "S", "S", "Ti", "Ti", "S", "S", "S", "S", "S", "S", "Ti", "Ti", "S", "S", "S", "S", "S", "S", "Ti", "Ti", "S", "S", "S", "S", "S", "S", "W", "W", "W", "W", "W", "W", "W", "W", "W", "W", "W", "W", "W", "W", "W", "W", "W", "W", "W", "W", "W", "W", "W", "W", "W", "W", "W", "W", "W", "W", "W", "W", "W", "W", "W", "W", "W", "W", "W", "W", "W", "W", "W", "W", "W", "W", "W", "W", "W", "W", "W", "W", "W", "W", "W", "W", "W", "W", "W", "W"], "positions_A": [[-14.449, 6.449, 20.828], [-12.631, 9.123, 18.081], [-14.702, 7.834, 16.557], [-12.747, 7.454, 22.338], [-13.942, 10.441, 16.545], [-12.744, 10.44, 22.406], [-14.309, 9.002, 19.95], [-12.72, 6.492, 19.033], [-14.464, 11.459, 20.944], [-12.909, 14.053, 18.32], [-14.718, 13.201, 16.613], [-12.769, 12.477, 22.422], [-13.493, 15.537, 16.451], [-12.748, 15.433, 22.313], [-14.566, 13.954, 20.01], [-12.792, 11.501, 19.177], [-11.058, 6.442, 20.823], [-9.238, 8.871, 18.152], [-11.414, 7.952, 15.863], [-9.348, 7.477, 22.266], [-10.732, 10.324, 16.989], [-9.354, 10.409, 22.393], [-10.999, 8.944, 19.883], [-9.416, 6.402, 18.93], [-11.055, 11.456, 20.904], [-9.476, 13.892, 18.16], [-11.329, 12.916, 16.984], [-9.37, 12.448, 22.408], [-10.084, 15.061, 15.754], [-9.341, 15.453, 22.296], [-11.087, 13.964, 19.957], [-9.319, 11.454, 19.153], [-7.66, 6.455, 20.769], [-5.748, 9.033, 18.284], [-7.873, 7.305, 16.518], [-5.966, 7.487, 22.279], [-7.203, 9.771, 16.551], [-5.954, 10.412, 22.412], [-7.618, 8.924, 19.884], [-5.918, 6.454, 19.026], [-7.663, 11.435, 20.918], [-6.117, 13.813, 18.307], [-7.852, 12.621, 16.645], [-5.995, 12.453, 22.417], [-6.769, 15.139, 16.412], [-5.981, 15.467, 22.305], [-7.79, 13.933, 19.958], [-5.942, 11.428, 19.113], [-3.178, 8.907, 14.749], [-1.978, 6.01, 14.624], [-0.987, 3.059, 14.611], [-0.139, -0.111, 14.687], [-6.245, 8.076, 14.778], [-5.022, 4.939, 14.767], [-4.067, 1.896, 14.68], [-9.216, 7.037, 14.619], [-8.08, 4.062, 14.697], [-7.263, 1.123, 14.673], [-1.048, 8.009, 13.079], [-10.167, 5.004, 13.076], [-9.226, 2.01, 13.169], [-8.212, 9.063, 13.144], [-4.107, 6.981, 13.162], [-3.023, 3.938, 13.136], [-2.032, 0.969, 13.193], [-7.125, 6.058, 13.163], [-6.092, 3.009, 13.163], [-5.164, 0.008, 13.169], [-9.183, 7.008, 11.537], [-8.162, 4.005, 11.537], [-7.142, 1.001, 11.537], [-6.122, 8.01, 11.537], [-2.041, 6.007, 11.537], [-1.02, 3.004, 11.537], [-10.203, 10.012, 11.537], [-5.102, 5.006, 11.537], [-4.081, 2.002, 11.537], [-3.061, 9.011, 11.537], [-7.142, 6.007, 10.024], [-6.122, 3.004, 10.024], [-5.102, 10.012, 10.024], [-4.081, 7.008, 10.024], [-10.203, 5.006, 10.024], [-9.183, 2.002, 10.024], [-8.162, 9.011, 10.024], [-3.061, 4.005, 10.024], [-2.041, 1.001, 10.024], [-1.02, 8.01, 10.024], [-5.102, 5.006, 8.362], [-4.081, 2.002, 8.362], [-3.061, 9.011, 8.362], [-2.041, 6.007, 8.362], [-8.162, 4.005, 8.362], [-7.142, 1.001, 8.362], [-6.122, 8.01, 8.362], [-1.02, 3.004, 8.362], [0.0, 0.0, 8.362], [-9.183, 7.008, 8.362], [-3.061, 4.005, 7.0], [-2.041, 1.001, 7.0], [-1.02, 8.01, 7.0], [-10.203, 5.006, 7.0], [-6.122, 3.004, 7.0], [-5.102, 10.012, 7.0], [-4.081, 7.008, 7.0], [-9.183, 2.002, 7.0], [-8.162, 9.011, 7.0], [-7.142, 6.007, 7.0]]}, "structure_after_dft": {"cell_A": [[0.0, 10.012, 0.0], [-10.203, 0.0, 0.0], [0.0, 0.0, 29.422]], "symbols": ["Ti", "Ti", "S", "S", "S", "S", "S", "S", "Ti", "Ti", "S", "S", "S", "S", "S", "S", "Ti", "Ti", "S", "S", "S", "S", "S", "S", "Ti", "Ti", "S", "S", "S", "S", "S", "S", "Ti", "Ti", "S", "S", "S", "S", "S", "S", "Ti", "Ti", "S", "S", "S", "S", "S", "S", "W", "W", "W", "W", "W", "W", "W", "W", "W", "W", "W", "W", "W", "W", "W", "W", "W", "W", "W", "W", "W", "W", "W", "W", "W", "W", "W", "W", "W", "W", "W", "W", "W", "W", "W", "W", "W", "W", "W", "W", "W", "W", "W", "W", "W", "W", "W", "W", "W", "W", "W", "W", "W", "W", "W", "W", "W", "W", "W", "W"], "positions_A": [[-14.114, 6.518, 20.748], [-12.242, 9.153, 18.13], [-14.685, 7.786, 16.416], [-12.431, 7.514, 22.3], [-13.713, 10.352, 16.608], [-12.396, 10.489, 22.406], [-13.962, 9.025, 19.93], [-12.359, 6.561, 18.965], [-14.13, 11.504, 20.916], [-12.646, 14.067, 18.271], [-14.54, 13.18, 16.577], [-12.44, 12.527, 22.408], [-13.402, 15.502, 16.497], [-12.44, 15.49, 22.256], [-14.278, 14.019, 19.962], [-12.46, 11.523, 19.172], [-10.719, 6.502, 20.812], [-8.796, 8.96, 18.27], [-11.342, 7.964, 15.755], [-8.999, 7.528, 22.255], [-10.368, 10.161, 16.991], [-8.997, 10.49, 22.407], [-10.622, 9.002, 19.935], [-9.08, 6.444, 18.964], [-10.719, 11.509, 20.898], [-9.196, 13.87, 18.137], [-11.07, 12.872, 16.993], [-9.042, 12.528, 22.406], [-10.085, 15.062, 15.748], [-9.007, 15.504, 22.3], [-10.818, 14.015, 19.938], [-8.976, 11.498, 19.172], [-7.324, 6.488, 20.747], [-5.391, 9.096, 18.208], [-8.032, 7.524, 16.501], [-5.618, 7.519, 22.247], [-6.891, 9.848, 16.575], [-5.597, 10.487, 22.415], [-7.162, 9.0, 19.96], [-5.617, 6.504, 18.963], [-7.308, 11.514, 20.917], [-5.844, 13.932, 18.207], [-7.718, 12.682, 16.615], [-5.637, 12.529, 22.416], [-6.739, 15.245, 16.409], [-5.617, 15.5, 22.247], [-7.474, 13.994, 19.932], [-5.616, 11.51, 19.089], [-3.156, 8.891, 14.687], [-1.98, 5.977, 14.593], [-0.898, 3.081, 14.608], [-0.125, -0.08, 14.609], [-6.205, 8.097, 14.785], [-5.021, 4.915, 14.781], [-3.997, 1.859, 14.686], [-9.246, 7.042, 14.593], [-8.066, 4.122, 14.685], [-7.227, 1.142, 14.684], [-1.061, 8.012, 13.066], [-10.163, 5.004, 13.068], [-9.201, 2.015, 13.153], [-8.206, 9.076, 13.13], [-4.12, 6.953, 13.14], [-3.017, 3.94, 13.13], [-2.023, 0.987, 13.153], [-7.104, 6.063, 13.14], [-6.081, 3.003, 13.167], [-5.144, -0.0, 13.168], [-9.183, 7.008, 11.541], [-8.162, 4.005, 11.541], [-7.142, 1.001, 11.541], [-6.122, 8.01, 11.541], [-2.041, 6.007, 11.541], [-1.02, 3.004, 11.541], [-10.203, 10.012, 11.541], [-5.102, 5.006, 11.541], [-4.081, 2.002, 11.541], [-3.061, 9.011, 11.541], [-7.142, 6.007, 10.021], [-6.122, 3.004, 10.021], [-5.102, 10.012, 10.021], [-4.081, 7.008, 10.021], [-10.203, 5.006, 10.021], [-9.183, 2.002, 10.021], [-8.162, 9.011, 10.021], [-3.061, 4.005, 10.021], [-2.041, 1.001, 10.021], [-1.02, 8.01, 10.021], [-5.102, 5.006, 8.397], [-4.081, 2.002, 8.397], [-3.061, 9.011, 8.397], [-2.041, 6.007, 8.397], [-8.162, 4.005, 8.397], [-7.142, 1.001, 8.397], [-6.122, 8.01, 8.397], [-1.02, 3.004, 8.397], [0.0, 0.0, 8.397], [-9.183, 7.008, 8.397], [-3.061, 4.005, 7.032], [-2.041, 1.001, 7.032], [-1.02, 8.01, 7.032], [-10.203, 5.006, 7.032], [-6.122, 3.004, 7.032], [-5.102, 10.012, 7.032], [-4.081, 7.008, 7.032], [-9.183, 2.002, 7.032], [-8.162, 9.011, 7.032], [-7.142, 6.007, 7.032]]}}, {"contact_thickness": "7 planes", "contact_strains": [0.0207, 0.0015], "area_A2": 102.15, "weight": 0.5, "values": {"electron_barrier_eV": 0.051, "hole_barrier_eV": 1.065, "work_function_of_slab_underside_eV": 4.179, "vacuum_level_change_on_adding_sheet_eV": 0.704, "rigid_work_of_separation_J_per_m2": 5.627, "spacing_between_outer_planes_A": 1.804}, "largest_force_eV_per_A": 0.012, "structure_from_learned_potential": {"cell_A": [[0.0, 10.012, 0.0], [-10.203, 0.0, 0.0], [0.0, 0.0, 31.03]], "symbols": ["Ti", "Ti", "S", "S", "S", "S", "S", "S", "Ti", "Ti", "S", "S", "S", "S", "S", "S", "Ti", "Ti", "S", "S", "S", "S", "S", "S", "Ti", "Ti", "S", "S", "S", "S", "S", "S", "Ti", "Ti", "S", "S", "S", "S", "S", "S", "Ti", "Ti", "S", "S", "S", "S", "S", "S", "W", "W", "W", "W", "W", "W", "W", "W", "W", "W", "W", "W", "W", "W", "W", "W", "W", "W", "W", "W", "W", "W", "W", "W", "W", "W", "W", "W", "W", "W", "W", "W", "W", "W", "W", "W", "W", "W", "W", "W", "W", "W", "W", "W", "W", "W", "W", "W", "W", "W", "W", "W", "W", "W", "W", "W", "W", "W", "W", "W", "W", "W", "W", "W", "W", "W", "W", "W", "W", "W"], "positions_A": [[-10.636, 6.519, 22.426], [-8.738, 8.909, 19.861], [-11.373, 7.968, 17.382], [-8.915, 7.54, 23.867], [-10.298, 10.188, 18.585], [-8.938, 10.503, 24.022], [-10.555, 9.007, 21.536], [-8.997, 6.45, 20.571], [-10.656, 11.529, 22.522], [-9.083, 13.85, 19.77], [-10.992, 12.831, 18.58], [-8.976, 12.541, 24.029], [-10.076, 15.074, 17.232], [-8.929, 15.52, 23.902], [-10.726, 14.024, 21.537], [-8.926, 11.515, 20.786], [-7.234, 6.52, 22.367], [-5.306, 9.093, 19.832], [-7.955, 7.431, 18.053], [-5.528, 7.546, 23.857], [-6.9, 9.818, 18.186], [-5.529, 10.504, 24.03], [-7.11, 9.008, 21.546], [-5.534, 6.52, 20.578], [-7.248, 11.526, 22.544], [-5.779, 13.856, 19.873], [-7.684, 12.584, 18.183], [-5.566, 12.543, 24.018], [-6.732, 15.144, 18.064], [-5.54, 15.527, 23.87], [-7.406, 13.981, 21.564], [-5.562, 11.5, 20.711], [-3.832, 6.531, 22.37], [-1.948, 9.115, 19.748], [-4.553, 7.784, 17.946], [-2.136, 7.536, 23.899], [-3.524, 10.344, 18.227], [-2.14, 10.508, 24.017], [-3.68, 9.044, 21.529], [-2.078, 6.564, 20.573], [-3.854, 11.521, 22.522], [-2.334, 14.069, 19.883], [-4.268, 13.162, 18.19], [-2.178, 12.547, 24.005], [-3.18, 15.541, 18.094], [-2.153, 15.514, 23.878], [-3.984, 14.021, 21.556], [-2.175, 11.523, 20.772], [-3.171, 8.914, 16.291], [-1.995, 5.993, 16.183], [-0.95, 3.032, 16.213], [-0.088, -0.079, 16.22], [-6.267, 8.114, 16.335], [-4.978, 4.936, 16.406], [-4.002, 1.864, 16.272], [-9.225, 7.066, 16.172], [-8.018, 4.067, 16.29], [-7.208, 1.12, 16.274], [-1.059, 8.016, 14.633], [-10.161, 5.001, 14.651], [-9.201, 2.024, 14.736], [-8.213, 9.082, 14.689], [-4.107, 6.966, 14.72], [-3.019, 3.941, 14.708], [-2.015, 0.978, 14.74], [-7.113, 6.046, 14.718], [-6.067, 3.011, 14.747], [-5.142, 0.001, 14.724], [-9.183, 7.008, 13.132], [-8.162, 4.005, 13.132], [-7.142, 1.001, 13.132], [-6.122, 8.01, 13.132], [-2.041, 6.007, 13.132], [-1.02, 3.004, 13.132], [-10.203, 10.012, 13.132], [-5.102, 5.006, 13.132], [-4.081, 2.002, 13.132], [-3.061, 9.011, 13.132], [-7.142, 6.007, 11.55], [-6.122, 3.004, 11.55], [-5.102, 10.012, 11.55], [-4.081, 7.008, 11.55], [-10.203, 5.006, 11.55], [-9.183, 2.002, 11.55], [-8.162, 9.011, 11.55], [-3.061, 4.005, 11.55], [-2.041, 1.001, 11.55], [-1.02, 8.01, 11.55], [-5.102, 5.006, 10.019], [-4.081, 2.002, 10.019], [-3.061, 9.011, 10.019], [-2.041, 6.007, 10.019], [-8.162, 4.005, 10.019], [-7.142, 1.001, 10.019], [-6.122, 8.01, 10.019], [-1.02, 3.004, 10.019], [0.0, 0.0, 10.019], [-9.183, 7.008, 10.019], [-3.061, 4.005, 8.367], [-2.041, 1.001, 8.367], [-1.02, 8.01, 8.367], [-10.203, 5.006, 8.367], [-6.122, 3.004, 8.367], [-5.102, 10.012, 8.367], [-4.081, 7.008, 8.367], [-9.183, 2.002, 8.367], [-8.162, 9.011, 8.367], [-7.142, 6.007, 8.367], [-1.02, 3.004, 7.0], [-10.203, 10.012, 7.0], [-9.183, 7.008, 7.0], [-8.162, 4.005, 7.0], [-4.081, 2.002, 7.0], [-3.061, 9.011, 7.0], [-2.041, 6.007, 7.0], [-7.142, 1.001, 7.0], [-6.122, 8.01, 7.0], [-5.102, 5.006, 7.0]]}, "structure_after_dft": {"cell_A": [[0.0, 10.012, 0.0], [-10.203, 0.0, 0.0], [0.0, 0.0, 31.03]], "symbols": ["Ti", "Ti", "S", "S", "S", "S", "S", "S", "Ti", "Ti", "S", "S", "S", "S", "S", "S", "Ti", "Ti", "S", "S", "S", "S", "S", "S", "Ti", "Ti", "S", "S", "S", "S", "S", "S", "Ti", "Ti", "S", "S", "S", "S", "S", "S", "Ti", "Ti", "S", "S", "S", "S", "S", "S", "W", "W", "W", "W", "W", "W", "W", "W", "W", "W", "W", "W", "W", "W", "W", "W", "W", "W", "W", "W", "W", "W", "W", "W", "W", "W", "W", "W", "W", "W", "W", "W", "W", "W", "W", "W", "W", "W", "W", "W", "W", "W", "W", "W", "W", "W", "W", "W", "W", "W", "W", "W", "W", "W", "W", "W", "W", "W", "W", "W", "W", "W", "W", "W", "W", "W", "W", "W", "W", "W"], "positions_A": [[-10.707, 6.509, 22.388], [-8.773, 8.95, 19.848], [-11.351, 7.972, 17.395], [-8.987, 7.534, 23.835], [-10.336, 10.164, 18.57], [-8.985, 10.496, 23.983], [-10.607, 9.001, 21.507], [-9.062, 6.455, 20.545], [-10.707, 11.514, 22.47], [-9.189, 13.882, 19.698], [-11.079, 12.858, 18.57], [-9.032, 12.533, 23.98], [-10.073, 15.056, 17.396], [-8.996, 15.51, 23.878], [-10.807, 14.028, 21.506], [-8.968, 11.5, 20.748], [-7.312, 6.495, 22.326], [-5.377, 9.096, 19.789], [-8.021, 7.524, 18.063], [-5.605, 7.524, 23.826], [-6.864, 9.846, 18.148], [-5.583, 10.494, 23.99], [-7.144, 9.007, 21.539], [-5.606, 6.508, 20.541], [-7.298, 11.52, 22.49], [-5.835, 13.934, 19.79], [-7.733, 12.661, 18.182], [-5.628, 12.535, 23.99], [-6.742, 15.24, 17.991], [-5.605, 15.505, 23.826], [-7.473, 13.999, 21.503], [-5.606, 11.515, 20.663], [-3.898, 6.521, 22.326], [-2.023, 9.146, 19.7], [-4.479, 7.787, 17.988], [-2.214, 7.518, 23.877], [-3.485, 10.365, 18.184], [-2.178, 10.496, 23.98], [-3.739, 9.028, 21.503], [-2.149, 6.562, 20.544], [-3.913, 11.509, 22.489], [-2.437, 14.077, 19.848], [-4.354, 13.181, 18.147], [-2.227, 12.533, 23.983], [-3.197, 15.503, 18.066], [-2.223, 15.495, 23.835], [-4.066, 14.022, 21.538], [-2.243, 11.529, 20.748], [-3.124, 8.885, 16.273], [-1.95, 6.001, 16.185], [-0.901, 3.104, 16.198], [-0.117, -0.1, 16.197], [-6.191, 8.107, 16.35], [-5.031, 4.911, 16.351], [-3.986, 1.863, 16.264], [-9.271, 7.013, 16.185], [-8.098, 4.132, 16.274], [-7.235, 1.141, 16.265], [-1.051, 8.008, 14.631], [-10.172, 5.007, 14.631], [-9.206, 2.024, 14.725], [-8.209, 9.074, 14.703], [-4.112, 6.954, 14.711], [-3.014, 3.941, 14.704], [-2.017, 0.98, 14.724], [-7.111, 6.062, 14.711], [-6.084, 3.005, 14.739], [-5.138, -0.001, 14.738], [-9.183, 7.008, 13.134], [-8.162, 4.005, 13.134], [-7.142, 1.001, 13.134], [-6.122, 8.01, 13.134], [-2.041, 6.007, 13.134], [-1.02, 3.004, 13.134], [-10.203, 10.012, 13.134], [-5.102, 5.006, 13.134], [-4.081, 2.002, 13.134], [-3.061, 9.011, 13.134], [-7.142, 6.007, 11.577], [-6.122, 3.004, 11.577], [-5.102, 10.012, 11.577], [-4.081, 7.008, 11.577], [-10.203, 5.006, 11.577], [-9.183, 2.002, 11.577], [-8.162, 9.011, 11.577], [-3.061, 4.005, 11.577], [-2.041, 1.001, 11.577], [-1.02, 8.01, 11.577], [-5.102, 5.006, 10.032], [-4.081, 2.002, 10.032], [-3.061, 9.011, 10.032], [-2.041, 6.007, 10.032], [-8.162, 4.005, 10.032], [-7.142, 1.001, 10.032], [-6.122, 8.01, 10.032], [-1.02, 3.004, 10.032], [0.0, 0.0, 10.032], [-9.183, 7.008, 10.032], [-3.061, 4.005, 8.418], [-2.041, 1.001, 8.418], [-1.02, 8.01, 8.418], [-10.203, 5.006, 8.418], [-6.122, 3.004, 8.418], [-5.102, 10.012, 8.418], [-4.081, 7.008, 8.418], [-9.183, 2.002, 8.418], [-8.162, 9.011, 8.418], [-7.142, 6.007, 8.418], [-1.02, 3.004, 7.054], [-10.203, 10.012, 7.054], [-9.183, 7.008, 7.054], [-8.162, 4.005, 7.054], [-4.081, 2.002, 7.054], [-3.061, 9.011, 7.054], [-2.041, 6.007, 7.054], [-7.142, 1.001, 7.054], [-6.122, 8.01, 7.054], [-5.102, 5.006, 7.054]]}}], "notes_on_the_results": {"notes": ["in the first cell, the atoms of the sheet's lowest plane lie from 1.08 to 2.32 Å over the contact's top plane, and the barriers are means over places that differ by up to 0.05 eV", "in the second cell, the atoms of the sheet's lowest plane lie from 1.14 to 2.32 Å over the contact's top plane, and the barriers are means over places that differ by up to 0.04 eV", "in the slab's own method the sheet's conduction edge lies at −0.31 eV from the Fermi level, so with 0.1 eV of smearing electrons enter that band and hold the Fermi level there; the electron barrier uses HSE06's edge with its spin–orbit shift, which lies at +0.37 eV from that one", "a bond in the sheet has changed by over 10%, so the barriers only say where the free sheet's edges would lie"]}, "run_times": ["starting structure from the learned potential PET-MAD, 2 runs (108 to 118 atoms): 150 to 156 s each on 16 vCPUs (AMD EPYC).", "r²SCAN+rVV10 relaxation in our DFT code, 2 runs (108 to 118 atoms): 709 to 1,604 s each on 60 vCPUs (AMD EPYC, Intel Xeon).", "r²SCAN+rVV10 single point in our DFT code, 2 runs (108 to 118 atoms): 152 to 500 s each on 60 vCPUs (AMD EPYC, Intel Xeon).", "r²SCAN+rVV10 single points on the whole and its two parts in our DFT code, 2 runs (108 to 118 atoms): 142 to 315 s each on 60 vCPUs (AMD EPYC)."]}